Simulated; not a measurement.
{"formula": "Sr4CrN4", "space_group": "Pnma", "property": "band gap", "method": {"name": "HSE06, without phonons or spin–orbit coupling, but for the values that name the coupling", "program": "dft", "known_error": "In our tests on eight compounds of Cr, Fe, Co or Ni without moments, HSE06's gap was always wider than the measured one, by 0.5 to 2.3 eV, about as much as it lay above plain r²SCAN's."}, "notes": ["Coordinates of k are in the reciprocal axes of the conventional cell."], "values": {"band_gap_eV": 2.04, "gap_type": "indirect", "valence_top_at": "Γ", "conduction_bottom_at": "zone-boundary point k = (0, 0.5, 0.5)", "least_direct_gap_eV": 2.26, "least_direct_gap_at": "Γ", "band_gap_with_spin_orbit_eV": 2.04}, "structure": {"cell": {"a": 11.714, "b": 5.232, "c": 11.58}, "sites": [["Sr", "4c", 0.0544, 0.25, 0.1112], ["Sr", "4c", 0.2244, 0.25, 0.4774], ["Sr", "4c", 0.3639, 0.25, 0.1641], ["Sr", "4c", 0.4101, 0.25, 0.8159], ["Cr", "4c", 0.1354, 0.25, 0.8534], ["N", "4c", 0.0698, 0.25, 0.3335], ["N", "4c", 0.1726, 0.25, 0.7098], ["N", "4c", 0.2331, 0.25, 0.9667], ["N", "4c", 0.4959, 0.25, 0.6094]], "relaxed_in": "r²SCAN", "starting_structure": "a calculated one from the Materials Project"}, "ground_state": {"method": "r²SCAN", "program": "dft", "energy_above_hull_meV_per_atom": 78, "band_gap_eV": 1.26, "magnetic_order": "none"}, "notes_on_the_results": {"notes": ["Spin–orbit coupling doesn't change the gap in r²SCAN on this structure, and so is taken not to change HSE06's."]}, "run_times": {"this_property": ["HSE06 single point with band energies (36 atoms, 20 k-points, bands at 6 k-points): 36 s on 32 vCPUs (AMD EPYC).", "r²SCAN+SOC single point with band energies (36 atoms, 12 k-points, with a search for the band edges over many further k-points): 42 s on 16 vCPUs (AMD EPYC).", "Together these used 30 vCPU-minutes.", "Of these, the runs added for a study of the band edges with spin–orbit coupling (methods run: r²SCAN+SOC) used 11 vCPU-minutes.", "A calculation may also rest on runs that weren't added for it."]}}